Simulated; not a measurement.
{"formula": "Ca3Cr2Si3O12", "space_group": "Ia-3d", "property": "the elastic constants, and the bulk, shear and Young's moduli", "method": {"name": "small strains, starting from the crystal as relaxed in RPBE", "program": "our DFT code", "run_in": "RPBE", "as_run": ["Our DFT code strained the relaxed crystal, in RPBE."], "in_general": "The cell is strained slightly along each independent direction, its atoms are relaxed, and the elastic constants are read from the stresses, in the ground state's own method and magnetic order. The moduli are Hill's means for a dense polycrystal at 0 K. They say how a perfect crystal gives at first, and nothing of when it yields or breaks. Our DFT code, VASP or ABINIT gives the forces and stresses, and our own scripts fit the constants to them. Outside our DFT code they also relax the atoms, and they correct VASP's stress for its cutoff."}, "notes": ["Our DFT code strained the relaxed crystal, in RPBE."], "values": {"bulk_modulus_in_GPa": 131, "shear_modulus_in_GPa": 80, "Young's_modulus_in_GPa": 200}, "structure": {"cell": {"a": 12.24}, "sites": [["Ca", "24c", 0.125, 0, 0.25], ["Cr", "16a", 0, 0, 0], ["Si", "24d", 0.375, 0, 0.25], ["O", "96h", 0.0389, 0.0463, 0.6547]], "relaxed_in": "RPBE", "starting_structure": "a measured one from the Crystallography Open Database"}, "notes_on_the_results": {"notes": ["Elastic constants in GPa (atoms relaxed under strains of about 1%): C₁₁ = 253, C₁₂ = 69.3, C₄₄ = 73.4.", "A polycrystal, by Hill's mean: bulk modulus 131 GPa, shear modulus 80.4 GPa, Young's modulus 200 GPa, Poisson's ratio 0.24."]}, "run_times": {"this_calculation": ["Our DFT code, RPBE relaxation in a fixed cell for the elastic constants, 3 runs (80 atoms, 3×3×3 k-mesh, spin-polarised): from 33 s (3 steps) to 1.8 min (5 steps) on 16 vCPUs (AMD EPYC), summing to 4.0 min."]}}